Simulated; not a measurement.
{"formula": "Rb3Au2TlBi2", "space_group": "Pm", "property": "relaxed structure and formation energy", "method": {"name": "r²SCAN+rVV10", "program": "dft"}, "notes": ["The hull is built from a list of measured and predicted phases of these elements, in the same method. Most of those were relaxed by a learned potential and then loosely by DFT, which in a few left the potential's cell as it was.", "In our tests the cohesive energies of 22 transition metals missed by 0.4 eV per atom on average, and a compound carries its elements' errors in proportion.", "Without spin–orbit coupling, which lowers free atoms of Tl, Pb, Bi and Po, the cohesive energy is too high.", "A label such as Rb1 counts that element's sites, in the structure's order.", "The formation energy is relative to bcc Rb, fcc Au, hcp Tl and rhombohedral Bi.", "Our list of phases has no other structure of this formula, so none was compared.", "Without spin–orbit coupling, the gap in r²SCAN+rVV10 of a compound of Pb, Bi or Po can be far wider than the real one, as it is in PbTe and Bi₂Te₃.", "With spin–orbit coupling a gap in r²SCAN+rVV10 is usually too narrow, so it needn't be nearer the real one than the gap without."], "caution": "Some of these results are doubtful; see the notes after them.", "structure": {"cell": {"a": 6.315, "b": 6.992, "c": 6.977, "beta": 111.71}, "sites": [["Rb", "1a", 0, 0, 0], ["Rb", "1a", 0.3659, 0, 0.6941], ["Rb", "1b", 0.0105, 0.5, 0.2612], ["Au", "2c", 0.4911, 0.2772, 0.1637], ["Tl", "1b", 0.653, 0.5, 0.582], ["Bi", "1a", 0.7528, 0, 0.4173], ["Bi", "1b", 0.2391, 0.5, 0.8298]], "relaxed_in": "r²SCAN+rVV10", "before_relaxation": {"source": "a calculated one from the Open Quantum Materials Database", "space_group": "Pm", "cell": {"a": 6.57, "b": 7.021, "c": 7.016, "beta": 110.29}, "sites": [["Rb", "1a", 0, 0, 0], ["Rb", "1a", 0.3648, 0, 0.6807], ["Rb", "1b", 0.0103, 0.5, 0.2869], ["Au", "2c", 0.4975, 0.2657, 0.1739], ["Tl", "1b", 0.659, 0.5, 0.6067], ["Bi", "1a", 0.7696, 0, 0.4296], ["Bi", "1b", 0.2475, 0.5, 0.8579]]}}, "values": {"formation_energy_eV_per_atom": -0.36, "energy_above_hull_meV_per_atom": 34, "cohesive_energy_eV_per_atom": 2.56, "band_gap_eV": 0.12, "gap_is_direct": false, "least_direct_gap_eV": 0.86, "density_g_per_cm3": 7.38, "volume_Å3_per_atom": 35.78, "magnetic_order": "none", "formation_energy_with_spin_orbit_eV_per_atom": -0.337, "band_gap_with_spin_orbit_eV": 0.0, "states_at_fermi_level_with_spin_orbit_per_eV_per_atom": null, "dimensions_of_bonding": 3, "is_polar": true, "nearest_neighbours_Å": {"Au–Bi": 2.73, "Au–Tl": 3.13, "Rb–Au": 3.46, "Rb–Bi": 3.63}, "neighbours": {"Rb1": "4 Au (2 at 3.47 and 2 at 4.25 Å), 5 Rb (4 at 3.68 to 3.93 and 1 at 4.53 Å) and 4 Bi (2 at 3.78 and 2 at 4.15 Å) [1 more Bi at 4.56 Å]", "Rb2": "4 Bi (2 at 3.63 and 2 at 3.78 Å), 2 Au at 3.63 Å, 5 Rb (2 at 3.68 to 3.78 and 3 at 4.53 to 4.62 Å) and 2 Tl at 4.14 Å [2 more Au at 4.50 Å]", "Rb3": "4 Au (2 at 3.46 and 2 at 3.69 Å), 4 Bi (1 at 3.69, 1 at 3.79 and 2 at 4.17 Å), 3 Tl (1 at 3.72, 1 at 3.84 and 1 at 4.43 Å) and 2 Rb at 3.93 Å [1 more Bi at 4.68 Å]", "Au": "2 Bi at 2.73 and 2.76 Å (165° apart), 1 Au at 3.12 Å, 1 Tl at 3.13 Å and 5 Rb (4 at 3.46 to 3.69 and 1 at 4.25 Å) [1 more Au at 3.88 Å]", "Tl": "2 Au at 3.13 Å (60° apart), 4 Bi (1 at 3.46, 1 at 3.63 and 2 at 3.80 Å) and 7 Rb at 3.72 to 4.56 Å", "Bi1 and Bi2": "2 Au at 2.73 to 2.76 Å (69 to 90° apart), 6 Rb at 3.63 to 4.17 Å and 2 Tl at 3.46 to 3.80 Å [1 more Rb at 4.56 to 4.68 Å]"}, "lowest_mixture_of_other_formulas": [{"formula": "Rb3Au3Bi2", "space_group": "R-3m", "share_of_atoms": 0.5, "formation_energy_eV_per_atom": -0.408, "structure_is_by_analogy": true}, {"formula": "Rb2AuBi", "space_group": "Cmcm", "share_of_atoms": 0.25, "formation_energy_eV_per_atom": -0.485, "structure_is_by_analogy": true}, {"formula": "RbTl2Bi", "space_group": "P2_1/m", "share_of_atoms": 0.25, "formation_energy_eV_per_atom": -0.274, "structure_is_by_analogy": true}], "energy_above_that_mixture_meV_per_atom": 34}, "notes_on_the_results": {"notes": ["DFT reaches this structure both by itself and after a learned potential has taken the relaxation's first steps. No distortion of lower symmetry was looked for, except any that an order of spins or orbitals brings, so the crystal may be unstable against one.", "The values with spin–orbit coupling rest on a further run, with no atom moved. All the others leave it out. In our tests on four compounds of Pb, formation energies lay 0.12 eV per atom below measured enthalpies on average without the coupling, and 0.03 below with it. Its states at the Fermi level have no value with spin–orbit coupling, since the mesh of k-points doesn't resolve so few.", "With a gap as narrow as this crystal's, r²SCAN+rVV10 can put the wrong valley lowest, as it does in Ge.", "No moments survive from a start with parallel spins.", "The band gap is indirect, from the zone-boundary point k = (0.5, 0.5, −0.5) to Γ. The least direct gap lies at Γ. Here k is in the reciprocal axes of the conventional cell.", "With spin–orbit coupling any gap is at most 0.04 eV."], "on_the_method": {"known_error": "On compounds with a large volume per atom in our tests, it missed measured formation enthalpies by 0.06 eV per atom and volumes by 1.7% on average. Its competing phases and elements may have used any of our builds. Put on one zero, their energies agreed within 0.13 meV per atom in nine of ten, but about one magnetic run in fifty ended in another state."}}, "run_times": {"relaxation_and_ground_state": ["The learned potential PET-MAD, first guess at the structure, which DFT may not use (8 atoms): 14 s on 4 vCPUs (AMD EPYC).", "r²SCAN+rVV10 single point, 5 runs (8 atoms): from 18 s (48 k-points, light settings) to 35 s (36 k-points, spin-polarised) on 4 vCPUs (Intel Xeon), summing to 2.3 min.", "r²SCAN+rVV10 single point, 2 runs (8 atoms, 192 k-points): 14 to 18 s each on 16 vCPUs (Intel Xeon).", "r²SCAN+rVV10 relaxation, 3 runs (8 atoms): from 14 s (36 k-points, 5 steps) to 29 s (150 k-points, 5 steps) on 16 vCPUs, summing to 70 s.", "r²SCAN+rVV10 single point with band energies (8 atoms, 90 k-points, bands at 161 k-points): 23 s on 16 vCPUs (Intel Xeon).", "r²SCAN+rVV10 single point with band energies (8 atoms, 90 k-points, bands at 26 k-points): 43 s on 4 vCPUs (Intel Xeon).", "r²SCAN+rVV10+SOC single point with band energies (8 atoms, 48 k-points, bands at 14 k-points): 22 s on 16 vCPUs (Intel Xeon).", "r²SCAN+rVV10+SOC single point with density of states (8 atoms, 72 k-points, 576-point k-mesh for the density of states): 5.5 min on 16 vCPUs (Intel Xeon).", "Together these used 2.3 vCPU-hours."]}}